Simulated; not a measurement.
{"formula": "Ti6NbPd5", "space_group": "Immm", "property": "relaxed structure and formation energy", "method": {"name": "r²SCAN", "program": "dft", "known_error": "On alloys and other crystals with few anions or none in our tests, it missed measured formation enthalpies by 0.05 eV per atom and volumes by 1.5% on average. Its competing phases and elements may have used any of our builds. Put on one zero, their energies agreed within 0.13 meV per atom in nine of ten, but about one magnetic run in fifty ended in another state."}, "notes": ["A learned potential took the relaxation's first steps, and DFT finished it. No distortion of lower symmetry was looked for, except any that an order of spins or orbitals brings, so the crystal may be unstable against one.", "The hull is built from a list of measured and predicted phases of these elements, in the same method. Most of those were relaxed by a learned potential and then loosely by DFT, which in a few left the potential's cell as it was.", "In our tests the cohesive energies of 22 transition metals missed by 0.4 eV per atom on average, and a compound carries its elements' errors in proportion.", "The states at the Fermi level are averaged over about 0.1 eV.", "A label such as Ti1 counts that element's sites, in the structure's order.", "The formation energy is relative to ω-Ti (lower in r²SCAN than its usual form), bcc Nb and fcc Pd (ferromagnetic in r²SCAN, unlike the real metal; the moments lower that metal by about 10 meV per Pd atom).", "Our list of phases has no other structure of this formula, so none was compared."], "caution": "Some of these results are doubtful; see the notes after them.", "structure": {"cell": {"a": 4.476, "b": 6.291, "c": 13.488}, "sites": [["Ti", "4g", 0, 0.2521, 0], ["Ti", "8l", 0, 0.248, 0.3372], ["Nb", "2b", 0, 0.5, 0.5], ["Pd", "2c", 0.5, 0.5, 0], ["Pd", "4i", 0, 0, 0.1665], ["Pd", "4j", 0.5, 0, 0.3207]], "relaxed_in": "r²SCAN", "before_relaxation": {"source": "a calculated one from the Alexandria database", "space_group": "Immm", "cell": {"a": 4.525, "b": 6.271, "c": 13.592}, "sites": [["Ti", "4g", 0, 0.2511, 0], ["Ti", "8l", 0, 0.2489, 0.3373], ["Nb", "2b", 0, 0.5, 0.5], ["Pd", "2c", 0.5, 0.5, 0], ["Pd", "4i", 0, 0, 0.1667], ["Pd", "4j", 0.5, 0, 0.3231]]}}, "values": {"formation_energy_eV_per_atom": -0.436, "energy_above_hull_meV_per_atom": 48, "cohesive_energy_eV_per_atom": 5.02, "band_gap_eV": 0.0, "states_at_fermi_level_per_eV_per_atom": 1.04, "unenhanced_sommerfeld_coefficient_mJ_per_K2_per_mol_of_atoms": 2.44, "density_g_per_cm3": 7.98, "volume_Å3_per_atom": 15.83, "magnetic_order": "antiferromagnetic", "kind_of_order_is_decided_in_this_method": false, "net_moment_μB_per_formula_unit": 0.0, "dimensions_of_bonding": 3, "is_polar": false, "nearest_neighbours_Å": {"Ti–Pd": 2.65, "Ti–Nb": 2.71}, "neighbours": {"Ti1": "6 Pd (2 at 2.73, 2 at 2.75 and 2 at 2.88 Å), 2 Nb at 2.74 Å and 6 Ti (1 at 3.12, 4 at 3.14 and 1 at 3.17 Å)", "Ti2": "7 Pd at 2.65 to 2.78 Å, 1 Nb at 2.71 Å and 6 Ti at 3.12 to 3.25 Å", "Nb": "8 Ti (4 at 2.71 and 4 at 2.74 Å) and 6 Pd (2 at 3.15 and 4 at 3.17 Å)", "Pd1": "8 Ti (4 at 2.69 and 4 at 2.73 Å) and 2 Nb at 3.15 Å", "Pd2": "8 Ti (4 at 2.74, 2 at 2.75 and 2 at 2.78 Å), 4 Pd (2 at 3.06 and 2 at 3.15 Å) and 2 Nb at 3.17 Å", "Pd3": "8 Ti (2 at 2.65, 4 at 2.74 and 2 at 2.88 Å) and 4 Pd (2 at 3.06 and 2 at 3.15 Å)"}, "lowest_mixture_of_other_formulas": [{"formula": "Ti2Pd", "space_group": "I4/mmm", "share_of_atoms": 0.508, "formation_energy_eV_per_atom": -0.453, "structure_is_from": "the Materials Project"}, {"formula": "Ti2Pd3", "space_group": "Cmcm", "share_of_atoms": 0.403, "formation_energy_eV_per_atom": -0.616, "structure_is_from": "the Materials Project"}, {"formula": "Nb15Pd", "space_group": "Pm-3m", "share_of_atoms": 0.089, "formation_energy_eV_per_atom": -0.062, "structure_is_from": "our own calculations"}], "energy_above_that_mixture_meV_per_atom": 48}, "notes_on_the_results": {"notes": ["The magnetic order is undecided, since the lowest states are too close to rank with confidence. DFT often gives a metal weak moments that the real one lacks, so this one's may not be real."]}, "run_times": {"relaxation_and_ground_state": ["The learned potential PET-MAD, first guess at the structure, which DFT may not use (12 atoms): 15 s on 4 vCPUs (AMD EPYC).", "r²SCAN single point, 5 runs (12 atoms): from 8 s (200 k-points, light settings) to 32 s (48 k-points, spin-polarised) on 4 vCPUs (Intel Xeon), summing to 1.8 min.", "r²SCAN single point, 19 runs (spin-polarised): from 10 s (12 atoms, 240 k-points, light settings) to 1.8 min (24 atoms, 120 k-points, light settings) on 16 vCPUs, summing to 11 min.", "r²SCAN relaxation (12 atoms, 192 k-points, spin-polarised, 5 steps): 27 s on 16 vCPUs (Intel Xeon).", "r²SCAN single point with band energies (24 atoms, 288 k-points, bands at 218 k-points, spin-polarised): 4.7 min on 16 vCPUs (Intel Xeon).", "Together these used 4.4 vCPU-hours."]}}